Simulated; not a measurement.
{"formula": "C18H18Bi2Br6S4", "space_group": "P-1", "property": "orbital make-up of the electronic states", "method": {"name": "r²SCAN+rVV10, with Löwdin's projections of the states", "program": "our DFT code", "known_error": "In our tests on 61 crystals, our DFT code and VASP agreed within 0.05 eV on a centre and 1 point on a share nine times in ten, but another choice of orbitals often changes a share by 10 to 60% of itself, and typically moves a centre by 0.1 eV, or by 0.3 for an early metal's d and 0.7 for a metal's p."}, "notes": ["Our DFT code projects the states on free atoms' orbitals, made orthogonal by Löwdin's method, and our own script averages over energy, so counts and shares are approximate.", "A shell's centre is the mean energy of the middle 80% of its filled states, over all its element's atoms, and its marks are the means around their 10% and 90% points. Its count includes its share of the bonds, so a formally empty shell has one too.", "Energies are from the valence-band top, and states are counted down to −12 eV, or −17 for Bi 6s, Bi 6p, C 2p, S 3p and Br 4p. A shell may have gaps between its marks, so its centre is a mean and needn't be a level. Weight in a distant band can pull a mark far out, and the centre too.", "The shares of the highest filled and the lowest empty state are means over any states that are degenerate with them. Those within 0.3 eV can differ, since a flatter band nearby can outweigh that state.", "The rest of the states lies in shells that aren't named, such as most elements' outer s, or in no orbital, as between the atoms.", "These states are calculated without spin–orbit coupling, which would split Bi 6p and Br 4p.", "The remaining notes are on the crystal's structure and ground state.", "Without spin–orbit coupling, the gap in r²SCAN+rVV10 of a compound of Pb, Bi or Po can be far wider than the real one, as it is in PbTe and Bi₂Te₃.", "With spin–orbit coupling a gap in r²SCAN+rVV10 is usually too narrow, so it needn't be nearer the real one than the gap without."], "values": {"filled_shells": {"Bi 6s": {"electrons_per_atom": 2.0, "centre_eV": -10.07, "lower_mark_eV": -13.3, "upper_mark_eV": -3.8}, "Bi 6p": {"electrons_per_atom": 2.0, "centre_eV": null, "lower_mark_eV": null, "upper_mark_eV": -2.5}, "C 2p": {"electrons_per_atom": 3.2, "centre_eV": null, "lower_mark_eV": null, "upper_mark_eV": -1.6}, "H 1s": {"electrons_per_atom": 0.6, "centre_eV": -5.86, "lower_mark_eV": -10.2, "upper_mark_eV": -3.4}, "S 3p": {"electrons_per_atom": 4.0, "centre_eV": null, "lower_mark_eV": null, "upper_mark_eV": -0.6}, "Br 4p": {"electrons_per_atom": 5.4, "centre_eV": -2.05, "lower_mark_eV": -3.8, "upper_mark_eV": -1.2}}, "shares_within_0.3_eV_of_the_valence_band_top_percent": {"C 2p": 65, "S 3p": 24, "Br 4p": 6, "Bi 6p": 2, "H 1s": 1, "Bi 6s": 1, "the rest": 1}, "shares_within_0.3_eV_of_the_conduction_band_bottom_percent": {"Bi 6p": 39, "C 2p": 36, "Br 4p": 11, "S 3p": 6, "H 1s": 1, "the rest": 8}, "shares_of_the_highest_filled_state_percent": {"C 2p": 58, "S 3p": 29, "Br 4p": 7, "H 1s": 2, "Bi 6p": 1, "Bi 6s": 1, "the rest": 2}, "shares_of_the_lowest_empty_state_percent": {"C 2p": 76, "Bi 6p": 12, "Br 4p": 4, "S 3p": 2, "H 1s": 1, "the rest": 5}}, "structure": {"cell": {"a": 6.908, "b": 9.369, "c": 11.502, "alpha": 90.81, "beta": 95.22, "gamma": 109.85}, "sites": [["Bi", "2i", 0.2014, 0.4535, 0.3925], ["C", "2i", 0.0111, 0.2019, 0.1506], ["C", "2i", 0.0657, 0.2294, 0.0372], ["C", "2i", 0.0952, 0.1104, 0.2201], ["C", "2i", 0.1951, 0.591, 0.888], ["C", "2i", 0.2084, 0.1734, 0.9951], ["C", "2i", 0.2383, 0.0541, 0.1778], ["C", "2i", 0.2433, 0.0235, 0.6507], ["C", "2i", 0.2984, 0.086, 0.0648], ["C", "2i", 0.4402, 0.0262, 0.0202], ["H", "2i", -0.003, 0.2946, 0.981], ["H", "2i", 0.0474, 0.5081, 0.905], ["H", "2i", 0.251, 0.1968, 0.9072], ["H", "2i", 0.2687, 0.1398, 0.6266], ["H", "2i", 0.2806, 0.6536, 0.9679], ["H", "2i", 0.2887, 0.535, 0.8474], ["H", "2i", 0.3013, 0.9834, 0.232], ["H", "2i", 0.3062, 1.0224, 0.7408], ["H", "2i", 0.3162, -0.0313, 0.5928], ["S", "2i", 0.0348, 0.0796, 0.3661], ["S", "2i", 0.1523, 0.7194, 0.7833], ["Br", "2i", 0.0139, 0.3393, 0.619], ["Br", "2i", 0.3914, 0.5876, 0.2058], ["Br", "2i", 0.4718, 0.6849, 0.5541]], "relaxed_in": "r²SCAN+rVV10", "starting_structure": "a measured one from the Crystallography Open Database"}, "ground_state": {"method": "r²SCAN+rVV10", "program": "our DFT code", "energy_above_hull_meV_per_atom": 139, "magnetic_order": "none"}, "notes_on_the_results": {"notes": ["Part of Bi 6p lies far down, among the s bands, which pull its lower mark down to −12.6 eV, and can pull its centre too, which comes out at −4.39 eV, so neither is given as a value.", "Part of C 2p lies far down, among the s bands, which pull its lower mark down to −12.0 eV, and can pull its centre too, which comes out at −5.67 eV, so neither is given as a value.", "Part of S 3p lies far down, among the s bands, which pull its lower mark down to −8.8 eV, and can pull its centre too, which comes out at −3.46 eV, so neither is given as a value."]}, "run_times": {"this_property": ["Our DFT code, r²SCAN+rVV10 single point with density of states (48 atoms, 36 k-points, 315-point k-mesh for the density of states): 2.8 min on 16 vCPUs (AMD EPYC)."]}}